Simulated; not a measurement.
{"formula": "BaCdPF", "space_group": "P4/nmm", "property": "orbital make-up of the electronic states", "method": {"name": "r²SCAN, with Löwdin's projections of the states", "program": "our DFT code", "known_error": "In our tests on 61 crystals, our DFT code and VASP agreed within 0.05 eV on a centre and 1 point on a share nine times in ten, but another choice of orbitals often changes a share by 10 to 60% of itself, and typically moves a centre by 0.1 eV, or by 0.3 for an early metal's d and 0.7 for a metal's p."}, "notes": ["Our DFT code projects the states on free atoms' orbitals, made orthogonal by Löwdin's method, and our own script averages over energy, so counts and shares are approximate.", "A shell's centre is the mean energy of the middle 80% of its filled states, over all its element's atoms, and its marks are the means around their 10% and 90% points. Its count includes its share of the bonds, so a formally empty shell has one too.", "What a shell has below the lowest energy that is counted, as in the 2s bands of N, O and F, is left out, so its count can be short.", "In our tests against measurement (in arXiv:1505.05245 and arXiv:2007.11150), r²SCAN put the d states of Zn and Cd 1.6 to 3.2 eV too high.", "Energies are from the valence-band top, and states are counted down to −12 eV, or −17 for Ba 5p and Cd 4d. A shell may have gaps between its marks, so its centre is a mean and needn't be a level. Weight in a distant band can pull a mark far out, and the centre too.", "The shares of the highest filled and the lowest empty state are means over any states that are degenerate with them. Those within 0.3 eV can differ, since a flatter band nearby can outweigh that state.", "The empty d shell of Ba is projected on for the shares, and not for the counts.", "The d shell of Ba is wide enough to take in part of the neighbours' states, so its weight in the filled states can be too high.", "These states are calculated without spin–orbit coupling, which would split Ba 5p.", "The remaining notes are on the crystal's structure and ground state.", "The gap in r²SCAN is typically 20 to 30% too narrow, by our tests."], "caution": "Some of these results are doubtful; see the notes after them.", "values": {"filled_shells": {"Ba 5p": {"electrons_per_atom": 6.0, "centre_eV": -12.96, "lower_mark_eV": -13.2, "upper_mark_eV": -12.0}, "Cd 4d": {"electrons_per_atom": 10.0, "centre_eV": -8.69, "lower_mark_eV": -9.5, "upper_mark_eV": -8.1}, "P 3p": {"electrons_per_atom": 4.7, "centre_eV": -1.89, "lower_mark_eV": -4.4, "upper_mark_eV": -0.6}, "F 2p": {"electrons_per_atom": 5.7, "centre_eV": -5.4, "lower_mark_eV": -5.7, "upper_mark_eV": -5.0}}, "shares_within_0.3_eV_of_the_valence_band_top_percent": {"P 3p": 86, "Ba 5d": 6, "Cd 4d": 4, "F 2p": 1, "the rest": 4}, "shares_within_0.3_eV_of_the_conduction_band_bottom_percent": {"Ba 5d": 28, "P 3p": 3, "Cd 4d": 1, "F 2p": 1, "the rest": 68}, "shares_of_the_highest_filled_state_percent": {"P 3p": 88, "Ba 5d": 5, "Cd 4d": 4, "F 2p": 1, "the rest": 2}, "shares_of_the_lowest_empty_state_percent": {"Ba 5d": 31, "Cd 4d": 1, "the rest": 68}}, "structure": {"origin_choice": 2, "cell": {"a": 4.347, "c": 9.529}, "sites": [["Ba", "2c", 0.25, 0.25, 0.3419], ["Cd", "2a", 0.75, 0.25, 0], ["P", "2c", 0.25, 0.25, 0.831], ["F", "2b", 0.75, 0.25, 0.5]], "relaxed_in": "r²SCAN", "starting_structure": "a calculated one from the Materials Project"}, "ground_state": {"method": "r²SCAN", "program": "our DFT code", "energy_above_hull_meV_per_atom": 0, "magnetic_order": "none"}, "notes_on_the_results": {"notes": ["The highest energy at which Ba 5p holds most of the states is −12.70 eV, and the next band begins 1.95 eV above that.", "The rest of the states lies in shells that aren't named, such as most elements' outer s, or in no orbital, as between the atoms. At the conduction-band bottom it is so large that the named shells are a poor description. Most metals' empty p shells aren't projected on, so their neighbours' counts and shares take in part of that weight."]}, "run_times": {"this_property": ["Our DFT code, r²SCAN single point with density of states, 2 runs (8 atoms, 108 k-points, 1,014-point k-mesh for the density of states): 7 to 8 s each on 16 vCPUs (AMD EPYC).", "Of these, the runs added for the analysis of the shells (methods run: r²SCAN) used 2.1 vCPU-minutes.", "Of these, the runs added for the analysis of the band edges (methods run: r²SCAN) used 1.9 vCPU-minutes.", "A calculation may also rest on runs that weren't added for it."]}}